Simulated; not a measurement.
{"material": "amorphous SiO₂/largely crystalline HfO₂ with an oxide layer of 50% Mg and 50% Y", "family": "dipole layers between amorphous silica and largely crystalline hafnia", "design": {"dopant": "Mg", "codopant": "Y", "share": 50}, "added_cations_1e14_per_cm2": {"Mg": 3.63, "Y": 3.63}, "method": "Learned potentials made this structure. NEP89 quenched the two films, and PET-MAD relaxed them, and then, with every mass set to 25 u, melted the middle of the stack at 5000 K, held it at 3200 K for 4.5 ps, cooled it to 1400 K in 9 ps and then to 100 K, and relaxed it. r²SCAN at 500 eV (PAW, Γ point, dipole correction) then relaxed it for up to 12 steps, towards 0.12 eV/Å. Atoms tagged 0 stayed where the potentials put them, and those tagged 2 moved as one body. The undoped stacks' and crystalline oxides' values were calculated beforehand in the DFT code, with the same PAW files. A threshold shift is the vacuum step of a blank, which is the same stack with a layer of HfO₂, less this stack's.", "check_against_measurements": "This method missed its check: for six elements, differences between mean shifts were 0.32 V off, where 0.25 was allowed and predicting no change gives 0.44. That supports a large change's direction, and not its size. The other quantities are unchecked. Measured with Y alone, in other stacks: −0.14 V for 0.1 nm of its oxide, and −0.22 V for 0.7 nm (Zheng et al., IEEE Transactions on Electron Devices, 2022).", "limits": "There is no silicon channel, gate metal or fixed charge, and the layer was put at the interface by hand. The potentials have no explicit long-range electrostatics. PET-MAD's energies favour large dipoles more than r²SCAN's do, so it probably exaggerates differences between layers. The slab's free faces can set its gap. The melt's height is fixed by an assumed volume for each oxide, which the added thickness mostly repeats.", "note": "This is one small glass. Its step scatters from glass to glass by 0.6 to 1.2 V, depending on the layer, so only the mean of many is a prediction. A state's shares are as the DFT code divides it among the atoms, and another division would give other shares.", "zero_of_the_shifts": "The blank only adds HfO₂ to HfO₂, which should shift nothing, yet its vacuum step lies 0.26 ± 0.05 V from that of the stack with no layer, for an unknown cause. So the zero of these shifts is unsure by about that much, and those from the blank were mostly more negative than the measured ones.", "threshold_shift_of_all_cells_V": {"mean": -0.422, "standard_error": 0.072, "cells": 128, "mean_from_the_stack_with_no_layer": -0.158}, "r2SCAN": {"vacuum_step_hafnia_less_silica_eV": -1.807, "slab_gap_eV": 4.292, "highest_filled_state_shares": {"O": 0.95, "Si": 0.01, "Hf": 0.01, "Y": 0.02, "Mg": 0.01}, "lowest_empty_state_shares": {"O": 0.4, "Si": 0.0, "Hf": 0.59, "Y": 0.0, "Mg": 0.0}, "threshold_shift_V": 0.163, "largest_force_left_eV_per_angstrom": 0.106, "dopants": {"Mg": {"effective_coordination_number": 3.97, "oxygen_bond_angstrom": 1.999, "share_of_its_oxygens_on_Si": 0.67, "share_of_its_oxygens_on_Hf": 0.4}, "Y": {"effective_coordination_number": 5.22, "oxygen_bond_angstrom": 2.24, "share_of_its_oxygens_on_Si": 0.32, "share_of_its_oxygens_on_Hf": 0.68}}, "Si_O_Si_bridges": 44, "oxygens_on_one_Si": 10, "O_O_bonds": 0}, "structure_from_the_learned_potentials": {"cell_angstrom": [10.5, 10.5, 28.0], "elements": "O Si Si O O Si Si O O Si O O Si O O O O O Si O O O O O O O O O Si O O Si O O O Si Si O O O Si O O O Si O O Si O O Si Si Si O Si O O O O Si O O Si Si Si O Si Si O O O O O O Hf O Hf Hf O O O O Hf Hf O Hf O O O O O O Hf Hf O O Hf Hf O O Hf O O Hf Hf O O O O Hf Hf O O Hf O O Hf O O O O O Hf O O Hf O Hf O Hf O O O O Hf O O O Hf O O O O Hf Y Mg O O O Y Mg Y Y O O Mg O O O O Mg O", "tags": "011101000001011010001111010101010000000011110111101000111001010111011001112211222121221112221211221122122221111211211122121212111222221211221121111111111111111111", "positions_angstrom": [[0.079, 10.281, 7.487], [9.175, 2.116, 10.746], [7.117, 5.654, 10.714], [0.96, 3.522, 9.583], [1.404, 2.57, 7.283], [6.914, 3.342, 8.921], [5.028, 10.358, 6.851], [2.867, 2.865, 5.173], [10.083, 4.404, 7.507], [9.795, 4.608, 5.895], [2.537, 8.238, 8.255], [8.307, 2.916, 9.631], [1.362, 2.436, 5.662], [1.413, 7.238, 18.84], [4.653, 0.466, 10.826], [9.0, 10.304, 5.328], [7.975, 7.02, 10.466], [5.268, 10.115, 8.43], [1.043, 3.939, 8.083], [8.203, 4.44, 5.544], [8.703, 9.134, 9.013], [5.684, 6.128, 11.37], [2.186, 2.68, 12.575], [0.733, 9.208, 9.92], [4.459, 1.349, 6.548], [9.225, 9.038, 11.631], [0.972, 0.906, 5.271], [4.519, 8.28, 10.201], [0.024, 10.211, 5.85], [0.457, 6.076, 12.754], [4.045, 9.175, 6.318], [4.608, 2.108, 10.726], [6.815, 3.069, 7.327], [0.403, 8.743, 5.328], [2.076, 5.134, 7.688], [9.358, 0.05, 8.539], [3.682, 5.298, 7.91], [0.218, 3.483, 5.135], [10.279, 6.094, 5.445], [7.656, 1.917, 5.208], [4.35, 6.738, 10.652], [1.415, 8.224, 12.206], [7.808, 4.653, 11.764], [3.122, 2.631, 10.355], [0.621, 7.326, 6.068], [3.97, 5.67, 9.484], [5.138, 2.867, 12.11], [5.283, 9.713, 10.004], [6.754, 9.425, 10.659], [2.228, 7.192, 5.858], [9.14, 8.827, 15.693], [4.264, 2.882, 6.019], [7.805, 0.562, 6.073], [8.265, 0.832, 7.618], [0.396, 9.322, 11.542], [5.69, 2.518, 9.585], [6.801, 4.934, 9.287], [6.435, 10.212, 6.069], [4.238, 3.925, 7.276], [1.592, 6.518, 11.659], [4.31, 6.599, 7.156], [1.152, 6.73, 10.076], [3.308, 7.849, 6.867], [1.651, 3.235, 11.05], [1.105, 7.913, 8.951], [9.788, 0.899, 9.852], [7.058, 3.302, 5.756], [8.15, 8.631, 10.445], [3.293, 6.65, 11.903], [5.545, 3.432, 5.14], [0.199, 7.421, 7.653], [10.376, 2.961, 11.538], [1.364, 5.695, 16.927], [9.69, 1.988, 17.125], [4.062, 3.644, 21.339], [0.18, 3.647, 22.814], [5.36, 8.847, 18.735], [2.741, 7.271, 17.122], [5.478, 5.399, 20.857], [2.948, 5.394, 21.051], [2.622, 0.143, 22.862], [1.632, 8.996, 17.044], [6.726, 1.893, 22.44], [0.309, 5.359, 18.709], [8.199, 5.394, 21.052], [6.727, 8.892, 22.44], [0.942, 3.864, 15.177], [9.162, 4.845, 14.249], [7.232, 3.025, 14.695], [7.871, 7.142, 22.864], [5.431, 3.647, 22.812], [5.475, 1.897, 20.854], [2.387, 3.928, 16.581], [1.477, 8.892, 22.441], [4.117, 7.164, 19.202], [2.564, 10.478, 15.036], [1.477, 5.393, 22.442], [4.063, 7.144, 21.341], [9.472, 5.012, 17.003], [9.329, 6.876, 19.061], [1.476, 1.893, 22.44], [0.181, 0.147, 22.813], [1.829, 1.938, 16.739], [9.314, 3.644, 21.34], [9.313, 7.146, 21.34], [0.18, 7.148, 22.816], [0.226, 1.898, 20.856], [8.361, 7.392, 15.788], [9.507, 0.282, 19.177], [8.093, 6.402, 17.495], [5.233, 5.491, 18.686], [2.949, 8.893, 21.052], [8.214, 1.594, 11.954], [9.163, 3.336, 15.475], [7.872, 0.143, 22.862], [9.703, 3.657, 19.308], [8.354, 0.516, 17.466], [4.761, 3.562, 19.128], [2.621, 7.141, 22.864], [2.948, 1.896, 21.051], [6.567, 7.224, 18.538], [8.198, 8.894, 21.052], [2.907, 0.182, 17.016], [2.623, 3.643, 22.865], [3.912, 5.39, 17.175], [9.312, 0.145, 21.339], [4.246, 0.102, 19.214], [5.535, 1.647, 18.745], [7.06, 2.138, 17.499], [4.062, 0.145, 21.339], [5.43, 0.148, 22.812], [0.228, 5.398, 20.857], [8.199, 1.895, 21.05], [5.43, 7.147, 22.815], [0.477, 9.061, 18.708], [0.227, 8.897, 20.856], [3.768, 3.676, 15.0], [1.574, 0.292, 18.744], [6.727, 5.393, 22.441], [5.477, 8.897, 20.857], [4.208, 8.881, 17.109], [4.469, 1.642, 17.042], [7.873, 3.643, 22.864], [0.478, 2.074, 18.686], [3.626, 4.288, 12.927], [9.667, 4.674, 12.41], [6.658, 4.969, 17.315], [8.301, 10.188, 15.394], [2.356, 7.179, 15.136], [1.42, 1.702, 14.312], [7.052, 3.008, 12.718], [0.23, 6.174, 14.989], [5.7, 3.332, 16.1], [9.794, 1.84, 14.385], [9.455, 9.118, 17.296], [9.116, 0.392, 13.307], [1.674, 3.745, 18.571], [2.001, 4.793, 11.466], [10.372, 8.552, 14.723], [6.743, 10.317, 18.501], [1.789, 8.84, 14.228], [0.509, 0.072, 12.56]]}, "structure_after_r2SCAN": {"cell_angstrom": [10.5, 10.5, 28.0], "elements": "O Si Si O O Si Si O O Si O O Si O O O O O Si O O O O O O O O O Si O O Si O O O Si Si O O O Si O O O Si O O Si O O Si Si Si O Si O O O O Si O O Si Si Si O Si Si O O O O O O Hf O Hf Hf O O O O Hf Hf O Hf O O O O O O Hf Hf O O Hf Hf O O Hf O O Hf Hf O O O O Hf Hf O O Hf O O Hf O O O O O Hf O O Hf O Hf O Hf O O O O Hf O O O Hf O O O O Hf Y Mg O O O Y Mg Y Y O O Mg O O O O Mg O", "tags": "011101000001011010001111010101010000000011110111101000111001010111011001112211222121221112221211221122122221111211211122121212111222221211221121111111111111111111", "positions_angstrom": [[0.079, 10.281, 7.487], [9.106, 2.055, 10.703], [7.013, 5.653, 10.63], [0.872, 3.526, 9.573], [1.404, 2.57, 7.283], [6.87, 3.323, 8.911], [5.028, 10.358, 6.851], [2.867, 2.865, 5.173], [10.083, 4.404, 7.507], [9.795, 4.608, 5.895], [2.537, 8.238, 8.255], [8.277, 2.902, 9.593], [1.362, 2.436, 5.662], [1.032, 6.823, 18.677], [4.597, 0.449, 10.818], [9.0, 10.304, 5.328], [7.931, 6.967, 10.335], [5.268, 10.115, 8.43], [1.043, 3.939, 8.083], [8.203, 4.44, 5.544], [8.656, 9.14, 8.971], [5.643, 6.196, 11.329], [2.123, 2.524, 12.476], [0.672, 9.122, 9.898], [4.459, 1.349, 6.548], [9.123, 8.949, 11.579], [0.972, 0.906, 5.271], [4.387, 8.292, 10.218], [0.024, 10.211, 5.85], [0.296, 5.94, 12.617], [4.045, 9.175, 6.318], [4.527, 2.087, 10.668], [6.815, 3.069, 7.327], [0.403, 8.743, 5.328], [2.076, 5.134, 7.688], [9.358, 0.05, 8.539], [3.682, 5.298, 7.91], [0.218, 3.483, 5.135], [10.279, 6.094, 5.445], [7.656, 1.917, 5.208], [4.268, 6.738, 10.66], [1.286, 8.081, 12.179], [7.664, 4.605, 11.65], [3.041, 2.56, 10.237], [0.621, 7.326, 6.068], [3.929, 5.664, 9.483], [5.008, 2.876, 12.048], [5.208, 9.689, 9.997], [6.677, 9.346, 10.628], [2.228, 7.192, 5.858], [8.767, 8.408, 15.429], [4.264, 2.882, 6.019], [7.805, 0.562, 6.073], [8.265, 0.832, 7.618], [0.306, 9.192, 11.499], [5.653, 2.482, 9.563], [6.695, 4.918, 9.216], [6.435, 10.212, 6.069], [4.238, 3.925, 7.276], [1.511, 6.399, 11.612], [4.31, 6.599, 7.156], [1.16, 6.644, 10.016], [3.308, 7.849, 6.867], [1.596, 3.139, 10.995], [1.112, 7.861, 8.937], [9.797, 0.872, 9.842], [7.058, 3.302, 5.756], [8.071, 8.576, 10.36], [3.206, 6.579, 11.895], [5.545, 3.432, 5.14], [0.199, 7.421, 7.653], [10.308, 2.862, 11.505], [1.062, 5.281, 16.792], [9.33, 1.559, 16.911], [3.63, 3.194, 21.098], [-0.251, 3.197, 22.573], [5.006, 8.413, 18.505], [2.42, 6.846, 17.014], [5.046, 4.949, 20.616], [2.516, 4.944, 20.81], [2.19, -0.307, 22.621], [1.272, 8.546, 16.832], [6.294, 1.443, 22.199], [-0.084, 4.936, 18.498], [7.768, 4.944, 20.811], [6.295, 8.442, 22.199], [0.699, 3.494, 15.042], [8.983, 4.464, 14.005], [7.026, 2.708, 14.56], [7.44, 6.692, 22.623], [4.999, 3.197, 22.571], [5.043, 1.447, 20.613], [2.096, 3.517, 16.474], [1.045, 8.441, 22.2], [3.742, 6.724, 18.959], [2.278, 10.121, 14.9], [1.045, 4.943, 22.201], [3.632, 6.694, 21.1], [9.151, 4.683, 16.76], [8.932, 6.463, 18.835], [1.045, 1.443, 22.199], [-0.251, -0.303, 22.572], [1.502, 1.538, 16.636], [8.882, 3.194, 21.099], [8.881, 6.695, 21.099], [-0.252, 6.698, 22.575], [-0.206, 1.448, 20.615], [7.904, 7.02, 15.5], [9.092, -0.171, 18.933], [7.725, 6.038, 17.227], [4.91, 5.051, 18.461], [2.517, 8.443, 20.811], [8.089, 1.515, 11.842], [8.959, 2.981, 15.273], [7.44, -0.308, 22.622], [9.292, 3.222, 19.06], [7.995, 0.09, 17.215], [4.392, 3.115, 18.85], [2.19, 6.691, 22.623], [2.516, 1.446, 20.81], [6.206, 6.8, 18.312], [7.767, 8.444, 20.811], [2.551, -0.236, 16.871], [2.191, 3.193, 22.624], [3.598, 4.994, 16.984], [8.881, -0.305, 21.098], [3.846, -0.346, 18.976], [5.169, 1.185, 18.518], [6.72, 1.707, 17.347], [3.63, -0.306, 21.098], [4.998, -0.302, 22.572], [-0.204, 4.948, 20.616], [7.767, 1.445, 20.809], [4.998, 6.697, 22.574], [0.068, 8.612, 18.476], [-0.205, 8.447, 20.615], [3.492, 3.264, 14.923], [1.163, -0.167, 18.558], [6.296, 4.943, 22.2], [5.046, 8.447, 20.616], [3.858, 8.448, 16.894], [4.152, 1.166, 16.811], [7.441, 3.193, 22.623], [0.104, 1.642, 18.468], [3.463, 4.178, 12.978], [9.529, 4.576, 12.188], [6.345, 4.556, 17.099], [7.996, 9.812, 15.127], [2.12, 6.714, 14.976], [1.246, 1.387, 14.091], [6.947, 2.956, 12.601], [-0.002, 5.793, 14.835], [5.441, 2.861, 15.916], [9.612, 1.473, 14.259], [9.05, 8.649, 17.05], [8.876, 0.137, 13.117], [1.285, 3.336, 18.43], [1.946, 4.69, 11.462], [10.07, 8.117, 14.561], [6.366, 9.865, 18.225], [1.539, 8.449, 14.227], [0.383, -0.037, 12.46]]}, "run_times": ["melt and quench of 2 cells with the learned potential PET-MAD, 64 runs (162 atoms): 3,751 to 5,517 s each on 4 vCPUs (AMD EPYC).", "r²SCAN relaxation, 128 runs (162 atoms): 134 to 1,151 s each on 16 vCPUs (AMD EPYC, Intel Xeon).", "HSE06 single point, 4 runs (162 atoms): 426 to 586 s each on 16 vCPUs (AMD EPYC)."]}